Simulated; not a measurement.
{"formula": "BaSrAl2", "space_group": "Amm2", "property": "Bader charges", "method": {"name": "r²SCAN, with Bader's analysis of the density", "program": "our DFT code", "known_error": "In our tests on over 100 crystals, our DFT code's and VASP's mean charges of an element differed by 0.01 e in the median, and by about 0.3 e at most, in perchlorates, where our DFT code's match a calculation with all the electrons."}, "notes": ["A Bader charge is not an oxidation state: in a salt it's usually smaller, and in an alloy it also counts how the atoms share the space.", "Our own script averages the atoms' charges, and gives any maximum of the density on a bond between two like atoms of a non-metal or metalloid to those atoms.", "Electrons between the atoms, as in an electride, count as an atom's unless the density has a maximum there."], "caution": "The crystal's structure or ground state is in some doubt; see the notes after the results.", "values": {"mean_charges_e": {"Ba": 1.09, "Sr": 1.28, "Al": -1.19}, "mean_basin_volumes_Å3": {"Ba": 34.4, "Sr": 25.6, "Al": 42.8}}, "structure": {"cell": {"a": 4.606, "b": 5.124, "c": 12.331}, "sites": [["Ba", "2a", 0, 0, 0], ["Sr", "2b", 0.5, 0, 0.2829], ["Al", "2a", 0, 0, 0.701], ["Al", "2b", 0.5, 0, 0.594]], "relaxed_in": "r²SCAN", "starting_structure": "a calculated one from the Alexandria database"}, "ground_state": {"method": "r²SCAN", "program": "our DFT code", "energy_above_hull_meV_per_atom": 69, "magnetic_order": "ferromagnetic", "kind_of_order_is_decided_in_this_method": false}, "notes_on_the_results": {"notes": ["The remaining notes are on the crystal's structure and ground state.", "Another structure of this formula, one from Alexandria in space group Cmcm, lies 54 meV per atom below the crystal.", "The magnetic order is undecided, since no order with opposed spins was tried. DFT often gives a metal weak moments that the real one lacks, so this one's may not be real."]}, "run_times": {"this_property": ["Our DFT code, r²SCAN single point with Bader charges (4 atoms, 1,600 k-points, spin-polarised): 41 s on 16 vCPUs (Intel Xeon)."]}}